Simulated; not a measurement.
{"formula": "K3CdF6", "space_group": "P-1", "property": "relaxed structure and formation energy", "method": {"name": "r²SCAN", "program": "dft", "known_error": "On oxides and halides in our tests, it missed measured formation enthalpies by 0.07 eV per atom and volumes by 1% on average. Its competing phases and elements may have used any of our builds. Put on one zero, their energies agreed within 0.13 meV per atom in nine of ten, but about one magnetic run in fifty ended in another state."}, "notes": ["A learned potential took the relaxation's first steps, and DFT finished it. No distortion of lower symmetry was looked for, except any that an order of spins or orbitals brings, so the crystal may be unstable against one.", "The hull is built from a list of measured and predicted phases of these elements, in the same method. Most of those were relaxed by a learned potential and then loosely by DFT, which in a few left the potential's cell as it was.", "The states at the Fermi level are averaged over about 0.1 eV.", "A label such as K1 counts that element's sites, in the structure's order.", "The formation energy is relative to bcc K, hcp Cd and F₂ molecules.", "Without a U, r²SCAN can turn an insulating oxide or halide with moments into a metal.", "r²SCAN can give a metal moments that are too large, or that the real one lacks, and can choose the wrong order."], "caution": "Some of these results are doubtful; see the notes after them.", "structure": {"cell": {"a": 6.377, "b": 5.861, "c": 6.421, "alpha": 63.99, "beta": 62.11, "gamma": 60.88}, "sites": [["K", "1a", 0, 0, 0], ["K", "2i", 0.2186, 0.2466, 0.2782], ["Cd", "1h", 0.5, 0.5, 0.5], ["F", "2i", 0.1963, 0.7238, 0.3367], ["F", "2i", 0.2429, 0.3275, 0.8251], ["F", "2i", 0.3725, 0.81, 0.6478]], "relaxed_in": "r²SCAN", "before_relaxation": {"source": "a calculated one from the Alexandria database", "space_group": "P-1", "cell": {"a": 6.36, "b": 6.407, "c": 6.513, "alpha": 61.5, "beta": 61.25, "gamma": 60.56}, "sites": [["K", "1a", 0, 0, 0], ["K", "2i", 0.2365, 0.2538, 0.279], ["Cd", "1h", 0.5, 0.5, 0.5], ["F", "2i", 0.1993, 0.6676, 0.3389], ["F", "2i", 0.2644, 0.2977, 0.8384], ["F", "2i", 0.3358, 0.8108, 0.6451]]}}, "values": {"formation_energy_eV_per_atom": -2.526, "energy_above_hull_meV_per_atom": 28, "cohesive_energy_eV_per_atom": 3.42, "band_gap_eV": 0.0, "states_at_fermi_level_per_eV_per_atom": 0.56, "unenhanced_sommerfeld_coefficient_mJ_per_K2_per_mol_of_atoms": 1.31, "density_g_per_cm3": 3.2, "volume_Å3_per_atom": 17.83, "magnetic_order": "ferromagnetic", "kind_of_order_is_decided_in_this_method": false, "net_moment_μB_per_formula_unit": 1.0, "dimensions_of_bonding": 3, "is_polar": false, "nearest_neighbours_Å": {"Cd–F": 2.05, "K–F": 2.52}, "neighbours": {"K1": "6 F (2 at 2.52, 2 at 2.57 and 2 at 2.59 Å) [KF₆ octahedron, angles 79 to 101°]", "K2": "8 F (7 at 2.64 to 2.99 and 1 at 3.48 Å) [2 more F at 3.74 to 3.82 Å]", "Cd": "6 F (2 at 2.05, 2 at 2.15 and 2 at 2.19 Å) [CdF₆ octahedron]", "F1": "1 Cd at 2.19 Å and 4 K at 2.52 to 2.99 Å", "F2": "1 Cd at 2.15 Å and 4 K (3 at 2.59 to 2.93 and 1 at 3.48 Å)", "F3": "1 Cd at 2.05 Å and 3 K (1 at 2.57, 1 at 2.70 and 1 at 2.75 Å)"}, "shortest_distances_of_other_pairs_Å": {"K–Cd": 3.7, "K–K": 3.71}, "lowest_mixture_of_other_formulas": [{"formula": "KCdF3", "space_group": "Pnma", "share_of_atoms": 0.5, "formation_energy_eV_per_atom": -2.707, "structure_is_from": "the Materials Project"}, {"formula": "KF2", "space_group": "I4/mmm", "share_of_atoms": 0.3, "formation_energy_eV_per_atom": -2.048, "structure_is_from": "our own calculations"}, {"formula": "KF", "space_group": "Fm-3m", "share_of_atoms": 0.2, "formation_energy_eV_per_atom": -2.929, "structure_is_from": "the Materials Project"}], "energy_above_that_mixture_meV_per_atom": 28}, "notes_on_the_results": {"notes": ["Another structure of this formula, one from Alexandria in space group P2_1/c, lies 8 meV per atom below the crystal. That structure has a formation energy of −2.534 eV per atom and 17.8 Å³ per atom, and is listed with 20 atoms in its primitive cell. On its own mesh of k-points, that structure's gap is zero in r²SCAN (a full calculation may find another magnetic order, and a gap that differs by about 1 eV).", "The magnetic order is undecided, since the lowest states are too close to rank with confidence."]}, "run_times": {"relaxation_and_ground_state": ["The learned potential PET-MAD, first guess at the structure, which DFT may not use (10 atoms): 16 s on 4 vCPUs (AMD EPYC).", "r²SCAN single point, 2 runs (10 atoms): 12 s (48 k-points, spin-polarised) and 13 s (5×5×5 k-mesh, light settings) on 4 vCPUs (Intel Xeon).", "r²SCAN single point, 25 runs (spin-polarised): from 7 s (10 atoms, 120 k-points, light settings) to 1.9 min (20 atoms, 256 k-points) on 16 vCPUs (Intel Xeon), summing to 10 min.", "r²SCAN relaxation, 3 runs (spin-polarised): from 43 s (10 atoms, 240 k-points, 2 steps) to 2.3 min (20 atoms, 96 k-points, 13 steps) on 16 vCPUs (Intel Xeon), summing to 5.1 min.", "r²SCAN single point with band energies, 2 runs (10 atoms, 576 k-points, spin-polarised): 54 s (bands at 36 k-points) and 61 s (bands at 654 k-points) on 16 vCPUs (Intel Xeon).", "Together these used 4.7 vCPU-hours."]}}